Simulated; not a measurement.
{"formula": "ZrOsAs", "space_group": "P-62m", "property": "Mössbauer parameters", "of": {"nucleus": "189Os"}, "method": {"name": "r²SCAN", "program": "dft", "known_error": "These runs use's own PAW data, which differ from the ground state's."}, "notes": ["The parameters are for atoms at rest. Velocities are for the γ ray of 36.2 keV. The coupling is eQVzz, for the ground level's tabulated quadrupole moment Q of +860 mb (Stone, IAEA, INDC(NDS)-0833, 2021).", "The isomer shift is against a source of ¹⁸⁹Ir, from the density at the nucleus by a straight line that is fitted to the measured shifts of 5 sites. So few sites, none of them in an alloy, make the known error itself unsure, and three of them are complex ions, which we calculated in salts of our own choice. We haven't compared this nucleus's calculated couplings with measured ones.", "Spin–orbit coupling is left out, which can move the gradients at and beside Os. In our tests it moved some heavy elements' by next to nothing, and Bi's in Bi₂Se₃ by over half.", "Where the asymmetry is near 1, the signs and Vzz's axis say little."], "caution": "Some of these results are doubtful; see the notes after them.", "values": {"sites": {"Os": {"isomer_shift_mm_per_s": 0.74, "quadrupole_coupling_mm_per_s": 1.02, "Vzz_1e21_V_per_m2": 1.44, "asymmetry": 0.83, "Vzz_axis": "at right angles to c"}}}, "structure": {"cell": {"a": 6.571, "c": 3.98}, "sites": [["Zr", "3f", 0.4193, 0, 0], ["Os", "3g", 0.7552, 0, 0.5], ["As", "1a", 0, 0, 0], ["As", "2d", "1/3", "2/3", 0.5]], "relaxed_in": "r²SCAN", "starting_structure": "a calculated one from the Materials Project"}, "ground_state": {"method": "r²SCAN", "program": "dft", "energy_above_hull_meV_per_atom": 171, "magnetic_order": "none"}, "notes_on_the_results": {"notes": ["At Os, a coarser mesh of k-points changes the quadrupole coupling by 0.12 mm/s.", "By Löwdin's projections in the DFT code, Os's d orbitals hold 7.23 electrons, and dxy + dx²−y² − (dxz + dyz)/2 − dz² is +0.19, with z along the axis of Vzz. These counts move charge from anions to cations, so they compare only between sites with like neighbours, and to about 0.03 electron. A positive imbalance makes Vzz more positive, but uneven p orbitals, which aren't counted, often outweigh it."]}, "run_times": {"this_property": ["r²SCAN single point with electric field gradients (9 atoms, 3,549 k-points): 2.1 min on 4 vCPUs (Intel Xeon).", "r²SCAN single point with electric field gradients on a coarser k-mesh as a check (9 atoms, 1,600 k-points): 54 s on 4 vCPUs (Intel Xeon).", "r²SCAN single point (9 atoms, 832 k-points): 29 s on 4 vCPUs (AMD EPYC).", "Together these used 14 vCPU-minutes."]}}